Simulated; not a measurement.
{"formula": "CsLaCuF6", "space_group": "Imma", "property": "orbital make-up of the electronic states", "method": {"name": "r²SCAN+U (U = 3 eV on Cu), with Löwdin's projections of the states", "program": "our DFT code", "known_error": "In our tests on eleven compounds of Cr to Ni, VASP's U, which acts on other orbitals than our DFT code's, gave the d states 1 to 9 points more of the valence edge, in one made the lowest empty state another band's, and moved the d states' centre up by up to 0.4 eV and the anion's p down by up to 0.6 in the five where those were compared, while another choice of orbitals often changes a share by 10 to 60% of itself."}, "notes": ["Our DFT code projects the states on free atoms' orbitals, made orthogonal by Löwdin's method, and our own script averages over energy, so counts and shares are approximate.", "A shell's centre is the mean energy of the middle 80% of its filled states, over all its element's atoms, and its marks are the means around their 10% and 90% points. Its count includes its share of the bonds, so a formally empty shell has one too.", "What a shell has below the lowest energy that is counted, as in the 2s bands of N, O and F, is left out, so its count can be short.", "Energies are from the valence-band top, and states are counted down to −12 eV, or −17 for Cs 5p. A shell may have gaps between its marks, so its centre is a mean and needn't be a level. Weight in a distant band can pull a mark far out, and the centre too.", "The U lowers the filled states of the shell that it acts on and raises the empty ones, so these figures depend on its size.", "The shares of the highest filled and the lowest empty state are means over any states that are degenerate with them. Those within 0.3 eV can differ, since a flatter band nearby can outweigh that state.", "The rest of the states lies in shells that aren't named, such as most elements' outer s, or in no orbital, as between the atoms. Most metals' empty p shells aren't projected on, so their neighbours' counts and shares take in part of that weight.", "The empty d shell of Cs isn't projected on, so the other atoms' shares take in part of that weight.", "The d shell of La is wide enough to take in part of the neighbours' states, so its weight in the filled states can be too high.", "The f shell of La is empty in the free atom, so its count is mixed in from other states, and its weight in the filled states depends much on the projection.", "These states are calculated without spin–orbit coupling, which would split Cs 5p.", "The remaining notes are on the crystal's structure and ground state.", "In our tests on five chlorides and bromides, the gap in r²SCAN with a U was up to 1.5 eV too narrow. We have tested no fluoride, whose gap may be several eV too narrow.", "r²SCAN+U can choose the wrong magnetic order, or give one to a crystal that really has none."], "caution": "The crystal's structure or ground state is in some doubt; see the notes after the results.", "structure": {"cell": {"a": 7.883, "b": 7.873, "c": 10.184}, "sites": [["Cs", "4e", 0, 0.25, 0.6697], ["La", "4c", 0.25, 0.25, 0.25], ["Cu", "4a", 0, 0, 0], ["F", "4e", 0, 0.25, 0.1033], ["F", "4e", 0, 0.25, 0.3778], ["F", "16j", 0.1784, 0.0154, 0.8688]], "relaxed_in": "r²SCAN+U (U = 3 eV on Cu)", "starting_structure": "a calculated one from the Alexandria database"}, "values": {"filled_shells": {"Cs 5p": {"electrons_per_atom": 6.0, "centre_eV": -5.54, "lower_mark_eV": -5.8, "upper_mark_eV": -4.1}, "La 5d": {"electrons_per_atom": 0.9, "centre_eV": -3.44, "lower_mark_eV": -4.7, "upper_mark_eV": -1.8}, "La 4f": {"electrons_per_atom": 0.2, "centre_eV": -2.61, "lower_mark_eV": -4.0, "upper_mark_eV": -1.4}, "Cu 3d": {"electrons_per_atom": 9.1, "centre_eV": -2.61, "lower_mark_eV": -4.8, "upper_mark_eV": -0.7}, "F 2p": {"electrons_per_atom": 5.6, "centre_eV": -2.62, "lower_mark_eV": -4.3, "upper_mark_eV": -1.3}}, "shares_within_0.3_eV_of_the_valence_band_top_percent": {"Cu 3d": 54, "F 2p": 43, "the rest": 2}, "shares_within_0.3_eV_of_the_conduction_band_bottom_percent": {"Cu 3d": 77, "F 2p": 19, "La 5d": 1, "the rest": 3}, "shares_of_the_highest_filled_state_percent": {"Cu 3d": 51, "F 2p": 47, "La 5d": 1, "the rest": 2}, "shares_of_the_lowest_empty_state_percent": {"Cu 3d": 78, "F 2p": 18, "La 5d": 1, "the rest": 3}}, "ground_state": {"method": "r²SCAN+U", "program": "our DFT code", "energy_above_hull_meV_per_atom": 72, "magnetic_order": "antiferromagnetic"}, "notes_on_the_results": {"notes": ["The highest energy at which Cs 5p holds most of the states is −5.14 eV, and the next band begins 0.25 eV above that.", "The remaining notes are on the crystal's structure and ground state.", "The electrons with a U may settle in several states, and this is the lowest that a search found in this cell."]}, "run_times": {"this_property": ["Our DFT code, r²SCAN+U single point with density of states (18 atoms, 5×5×5 k-mesh, 10×10×10 k-mesh for the density of states, spin-polarised): 7.7 min on 16 vCPUs (Intel Xeon)."]}}